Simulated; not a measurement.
{"formula": "CsI", "space_group": "Pm-3m", "property": "an insulator's gap by self-consistent GW, the same whatever the starting functional", "method": {"name": "QSGW, starting from the crystal as relaxed in r²SCAN+rVV10", "program": "VASP 6.6.1; our DFT code", "as_run": ["QSGW, by VASP on top of our DFT code's G₀W₀, on the structure that r²SCAN+rVV10 relaxed in our DFT code, without spin–orbit coupling or phonons. Starting from HSE06, the levels and orbitals are iterated in both G and the screening."], "by_quantity": ["band gap, least direct gap: QSGW"], "in_general": "Quasiparticle self-consistent GW iterates the levels and orbitals until they reproduce themselves, so it doesn't depend on the starting functional. Its screening lacks the attraction between electrons and holes and is too weak, so its gaps were 0.55 eV wider than measured ones on average over 154 crystals (Großmann and colleagues, 2025). Spin–orbit coupling and phonons, which both narrow gaps, are left out. Our DFT code calculates the first step and VASP the further cycles. Our own scripts extrapolate the first step in plane waves and k-points, add the cycles' change, corrected for their coarse mesh, and interpolate onto denser bands."}, "notes": ["QSGW, by VASP on top of our DFT code's G₀W₀, on the structure that r²SCAN+rVV10 relaxed in our DFT code, without spin–orbit coupling or phonons. Starting from HSE06, the levels and orbitals are iterated in both G and the screening.", "Spin–orbit coupling on I can narrow the gap by tenths of an eV or more where its p or d states form a band edge, above all a degenerate one."], "structure": {"cell": {"a": 4.537}, "sites": [["Cs", "1a", 0, 0, 0], ["I", "1b", 0.5, 0.5, 0.5]], "relaxed_in": "r²SCAN+rVV10", "starting_structure": "a measured one from the Crystallography Open Database"}, "values": {"band_gap_by_QSGW_in_eV": 7.02, "least_direct_gap_by_QSGW_in_eV": 7.16}, "notes_on_the_results": {"notes": ["Band gap by QSGW: 7.02 eV, indirect, from M to Γ. The least direct gap is 7.16 eV, at Γ.", "Between the two edge states HSE06 gives a gap of 4.96 eV, one step of GW from it gives 6.41 and QSGW gives 7.02."], "on_the_method": {"caveats": ["The numerical error is about ±0.10 eV, its largest part from the first step's extrapolations."], "uncertainty_of_the_calculation": {"band gap": "0.1 eV"}}}, "run_times": {"this_calculation": ["Our DFT code, G₀W₀@HSE06 quasiparticle energies with their ground state, 2 runs (2 atoms, 225 bands, 100 eV screening cutoff): 29 s (32 k-points) and 51 s (4×4×4 k-mesh) on 4 vCPUs (Intel Xeon).", "Our DFT code, G₀W₀@r²SCAN quasiparticle energies with their ground state, 4 runs (2 atoms, 4 k-points): from 4 s (225 bands, 100 eV screening cutoff) to 3.6 min (1,709 bands, 400 eV screening cutoff) on 4 vCPUs (Intel Xeon), summing to 4.3 min.", "Our DFT code, r²SCAN+rVV10 single point with band energies (2 atoms, 5×5×5 k-mesh, bands at 6 k-points): 2 s on 4 vCPUs (Intel Xeon)."]}}